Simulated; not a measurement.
{"formula": "NiZn4", "space_group": "I4/m", "property": "electric field gradients and quadrupole couplings", "method": {"name": "r²SCAN", "program": "our DFT code", "known_error": "In our tests on 74 crystals, 83 quadrupole couplings of various elements lay typically 10% from the measured ones, and within 25% four times in five, though small ones can be far off."}, "notes": ["The gradients are for atoms at rest. Vzz is the tensor's principal value of largest size. A coupling is the size of eQVzz/h, for the isotope's tabulated quadrupole moment Q (Stone, IAEA, INDC(NDS)-0833, 2021).", "The gradient at Ni is less sure than the known error says. In our repeats of gradients over 0.3 × 10²¹ V/m² that passed our other checks, our DFT code's and VASP's sizes differed by over a quarter at 17 of 48 sites of Ni and 12 of 44 of Ir, against 4% of all others."], "caution": "Some of these results are doubtful; see the notes after them.", "structure": {"cell": {"a": 5.941, "c": 3.637}, "sites": [["Ni", "2a", 0, 0, 0], ["Zn", "8h", 0.2078, 0.3981, 0]], "relaxed_in": "r²SCAN", "starting_structure": "a calculated one from the Alexandria database"}, "values": {"sites": {"Ni": {"Vzz_1e21_V_per_m2": 0.25, "asymmetry": 0.0, "isotope": "61Ni", "quadrupole_coupling_size_MHz": 0.98, "highest_NQR_line_MHz": 0.49}, "Zn": {"Vzz_1e21_V_per_m2": 2.71, "asymmetry": 0.92, "Vzz_axis": "at right angles to c", "isotope": "67Zn", "quadrupole_coupling_size_MHz": 8.0, "highest_NQR_line_MHz": 2.14}}}, "ground_state": {"method": "r²SCAN", "program": "our DFT code", "energy_above_hull_meV_per_atom": 49, "magnetic_order": "none"}, "notes_on_the_results": {"notes": ["At Ni, a coarser mesh of k-points may change the gradient by up to a quarter, or by 0.04 × 10²¹ V/m² where it is small.", "Where the asymmetry is near 1, Vzz's sign and axis say little.", "The remaining notes are on the crystal's structure and ground state.", "The crystal's relaxation began in space group C2/m with 5 atoms in the primitive cell, and ended within 0.03 Å of the higher symmetry of space group I4/m."]}, "run_times": {"this_property": ["Our DFT code, r²SCAN single point with electric field gradients (5 atoms, 6,000 k-points): 15 s on 16 vCPUs (Intel Xeon).", "Our DFT code, r²SCAN single point with electric field gradients (5 atoms, 2,916 k-points): 28 s on 4 vCPUs (Intel Xeon).", "Together these used 5.9 vCPU-minutes."]}}